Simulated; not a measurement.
{"formula": "GaSeS", "space_group": "P1", "property": "dielectric response", "method": {"name": "r²SCAN perturbation theory for the field, and r²SCAN+rVV10 finite displacements for the vibrations, at 0 K", "program": "dft", "known_error": "In our tests against measurements, in r²SCAN, electronic permittivities of main-group and closed-shell compounds were typically 4% too high (65 crystals), and static ones under 20 were 4% off (85, mostly measured at room temperature)."}, "notes": ["In our tests on crystals that have gaps under 1.5 eV and no Pb or Bi, the electronic permittivity was up to 40% off.", "The indices and the reflectance, at normal incidence, hold well below the gap and above the vibrations, and the polarisability is by Clausius and Mossotti's relation. A single permittivity is a mean over directions, and the single index and the reflectance follow from the mean electronic permittivity. The principal indices are listed lowest first, and the birefringence is their spread.", "Tensors have x along a and y in the plane of a and b, and a Born tensor is that of the atom at its site's listed position, with a row for each direction of the field. An element's sites are numbered in the structure's order.", "The listed frequencies are harmonic, at Γ and transverse, with each degenerate set given once. Stability away from Γ wasn't calculated.", "The static permittivity is for a cell that keeps its shape, so it leaves out any part from a piezoelectric strain.", "The remaining notes are on the crystal's structure and ground state.", "The gap in r²SCAN+rVV10 is typically 20 to 30% too narrow, by our tests."], "caution": "Some of these results are doubtful; see the notes after them.", "structure": {"cell": {"a": 3.754, "b": 5.849, "c": 6.846, "alpha": 70.49, "beta": 85.71, "gamma": 80.56}, "sites": [["Ga", "1a", 0, 0, 0], ["Ga", "1a", 0.3156, 0.5752, 0.7415], ["Se", "1a", 0.8247, 0.6757, 0.4974], ["Se", "1a", 0.9075, 0.091, 0.3173], ["S", "1a", 0.1682, 0.5984, 0.0521], ["S", "1a", 0.4832, 0.1596, 0.789]], "relaxed_in": "r²SCAN+rVV10", "starting_structure": "a calculated one from the Alexandria database"}, "values": {"static_permittivity": 10.4, "electronic_permittivity": 6.93, "ionic_permittivity": 3.5, "refractive_index": 2.63, "principal_refractive_indices": [2.373, 2.489, 2.993], "birefringence": 0.62, "reflectance_below_the_gap": 0.202, "electronic_polarisability_Å3_per_formula_unit": 11.1, "static_permittivity_tensor": [[12.2, 0.83, -0.91], [0.83, 9.46, -2.03], [-0.91, -2.03, 9.65]], "electronic_permittivity_tensor": [[6.51, 0.51, -1.04], [0.51, 6.96, -1.29], [-1.04, -1.29, 7.31]], "born_charges_e": [{"site": "Ga1", "mean": 2.74, "tensor": [[2.92, -0.14, -0.12], [-0.22, 2.61, -0.71], [0.02, 0.64, 2.67]]}, {"site": "Ga2", "mean": 2.73, "tensor": [[2.8, -0.16, -0.41], [-0.22, 2.43, 0.01], [-0.08, -0.23, 2.98]]}, {"site": "Se1", "mean": -1.08, "tensor": [[-1.53, -0.04, 0.16], [-0.04, -0.55, 0.4], [0.05, 0.09, -1.16]]}, {"site": "Se2", "mean": -0.14, "tensor": [[-0.27, 0.42, -0.26], [0.4, 0.54, -0.62], [-0.37, -1.05, -0.68]]}, {"site": "S1", "mean": -1.97, "tensor": [[-1.16, -0.14, 0.41], [0.05, -2.76, 0.14], [0.21, 0, -1.99]]}, {"site": "S2", "mean": -2.28, "tensor": [[-2.76, 0.06, 0.22], [0.03, -2.27, 0.77], [0.17, 0.55, -1.82]]}], "infrared_active_frequencies_cm-1": [68, 76, 86, 102, 116, 160, 205, 215, 234, 255, 263, 285, 319, 367, 399], "permittivity_that_each_adds": [0.07, 0.36, 0.16, 0.56, 0.03, 0.16, 0.05, 0.19, 0.05, 0.42, 0.29, 0.33, 0.58, 0.05, 0.2], "other_optical_frequencies_cm-1": [], "highest_polar_longitudinal_frequency_cm-1": 421}, "ground_state": {"method": "r²SCAN+rVV10", "program": "dft", "energy_above_hull_meV_per_atom": 92, "magnetic_order": "none"}, "notes_on_the_results": {"notes": ["The least direct gap is only 1.22 eV in r²SCAN+rVV10, whose gaps are usually too narrow, so the electronic permittivity and the figures that grow with it may be too large. In our tests r²SCAN's ε∞ was 7% above measurement in GaAs, but 29% in Cu₂O, whose band edge has d states.", "Of the 3.50 that the ions add to the mean permittivity, 0.58 comes from the vibration at 319 cm⁻¹ (kinetic energy 72% S and 25% Ga), 0.56 from that at 102 cm⁻¹ (62% S, 22% Se and 16% Ga) and 0.42 from that at 255 cm⁻¹ (41% Se, 36% S and 22% Ga). The lowest vibration that adds 0.1 or more is at 76 cm⁻¹ (63% Se and 30% Ga), and adds 0.36. The polar vibrations' mean frequency, weighted by what each adds and taken over inverse squares, is 141 cm⁻¹. That leaves out those under 76 cm⁻¹, which together add only 0.07.", "The lowest optical vibration's kinetic energy is 47% Ga and 47% Se, and the highest one's 74% S and 26% Ga."]}, "run_times": {"this_property": ["r²SCAN+rVV10 finite-difference Γ-point phonons with their ground state (6 atoms, 160 k-points): 1.8 min on 16 vCPUs (Intel Xeon).", "r²SCAN DFPT permittivity and Born charges with their ground state (6 atoms, 160 k-points, further k-points of its own for the field's response): 51 s on 16 vCPUs (Intel Xeon).", "Together these used 42 vCPU-minutes."]}}